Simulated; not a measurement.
{"formula": "Fe5CoGe6", "space_group": "P2/m", "property": "magnetic moments under pressure", "method": {"name": "r²SCAN, from cells of slightly less and more volume with the shape and atoms relaxed, at 0 K", "program": "dft", "known_error": "In our tests of r²SCAN on three strongly magnetic metals, the net moment's fall with pressure was within 12% of the measured one in two of them, but three times too small in YFe₂, and in 29 crystals whose d ln m/d ln V was 1 or more, another meta-GGA found no magnetic order in half, and typically differed by a factor of two in the rest."}, "notes": ["The remaining notes are on the crystal's structure and ground state.", "r²SCAN puts the magnetic metals Cr, Fe and Co too low in energy beside many of their compounds, so one that has been made can seem unstable, most of all where that element is among its competing phases.", "r²SCAN can give a metal moments that are too large, or that the real one lacks, and can choose the wrong order."], "values": {"log_moment_slope_with_log_volume": 1.62, "hydrostatic_bulk_modulus_GPa": 122}, "structure": {"cell": {"a": 5.025, "b": 4.044, "c": 8.543, "beta": 90.81}, "sites": [["Fe", "1a", 0, 0, 0], ["Fe", "1c", 0, 0, 0.5], ["Fe", "1d", 0.5, 0, 0], ["Fe", "2m", 0.2358, 0, 0.7513], ["Co", "1g", 0.5, 0, 0.5], ["Ge", "2m", 0.2597, 0, 0.2565], ["Ge", "2n", 0.2494, 0.5, 0.9143], ["Ge", "2n", 0.2529, 0.5, 0.5795]], "relaxed_in": "r²SCAN", "starting_structure": "a calculated one, made by putting other elements into a structure from the Materials Project or the Crystallography Open Database and relaxing it with the learned potential PET-OMat"}, "ground_state": {"method": "r²SCAN", "program": "dft", "energy_above_hull_meV_per_atom": 77, "magnetic_order": "antiferromagnetic"}, "notes_on_the_results": {"notes": ["With 2% less and more volume (steps of 0.02 in ln V), and the shape and atoms relaxed, in the same magnetic order, the pressure changes by +2.57 and −2.32 GPa, which is a bulk modulus of 122 GPa. Each 1% of volume changes a by 0.34%, b by 0.34% and c by 0.32%, and the angles too.", "The integral of the spin density's size, which is 1.16 μB per atom, changes by −3.30% when squeezed and by +3.17% when stretched, so d ln m/d ln V is 1.62."]}, "run_times": {"this_property": ["r²SCAN relaxation in a fixed cell, 7 runs (24 atoms, 240 k-points, spin-polarised): from 65 s (2 steps) to 3.3 min (4 steps) on 16 vCPUs (AMD EPYC), summing to 13 min."]}}